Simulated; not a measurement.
{"formula": "C4H4O4", "space_group": "P2_1/c", "property": "spin–orbit splittings at the band edges", "method": {"name": "r²SCAN with spin–orbit coupling", "program": "dft", "known_error": "In our tests on 11 semiconductors with no atom heavier than tellurium, r²SCAN's split-off energies were typically 5% under the measured ones (in Carrier and Wei, arXiv:cond-mat/0403409), while its gaps are usually too narrow, and its spin splittings have had only one test against measurement (Sakano et al., arXiv:1205.3005)."}, "notes": ["The bands, and so the gap, were made self-consistent with spin–orbit coupling, with no atom moved.", "The crystal has an inversion, which with time reversal keeps every level twofold, so no band's spins are split.", "Coordinates of k are in the reciprocal axes of the conventional cell.", "The remaining notes are on the crystal's structure and ground state.", "In a crystal of molecules, the gap in r²SCAN+rVV10 was typically 35 to 45% narrower than by G₀W₀ in our tests."], "values": {"r²SCAN_gap_without_the_coupling_eV": 3.27, "r²SCAN_gap_with_the_coupling_eV": 3.27, "valence_top_at": "Γ", "conduction_bottom_at": "zone-boundary point k = (0.5, 0, 0)", "valence_spin_splitting_meV": 0, "valence_spin_splitting_coefficient_α_eV_Å": 0, "conduction_spin_splitting_meV": 0, "conduction_spin_splitting_coefficient_α_eV_Å": 0}, "structure": {"cell": {"a": 6.86, "b": 10.004, "c": 7.008, "beta": 115.71}, "sites": [["C", "4e", 0.0283, 0.1508, 0.2777], ["C", "4e", 0.1922, 0.0663, 0.4413], ["C", "4e", 0.3677, 0.1053, 0.6137], ["C", "4e", 0.452, 0.2406, 0.6939], ["H", "4e", 0.1648, 0.5404, 0.9143], ["H", "4e", 0.2287, 0.6443, 0.4813], ["H", "4e", 0.2139, 0.1746, 0.9588], ["H", "4e", 0.4686, 0.0267, 0.7155], ["O", "4e", 0.0311, 0.2255, 0.7764], ["O", "4e", 0.1228, 0.5818, 0.3712], ["O", "4e", 0.3515, 0.1518, 0.0945], ["O", "4e", 0.3804, 0.7525, 0.6406]], "relaxed_in": "r²SCAN+rVV10", "starting_structure": "a measured one from the Crystallography Open Database"}, "ground_state": {"method": "r²SCAN+rVV10", "program": "dft", "energy_above_hull_meV_per_atom": 174, "magnetic_order": "none"}, "notes_on_the_results": {"notes": ["Without the coupling, neither edge is a threefold level that lies clear of the other bands, so no split-off energy is given.", "The remaining notes are on the crystal's structure and ground state.", "Its volume ends 8% smaller and its cell's c ends 7% shorter than in the measured structure from which it began. The calculation leaves out thermal and zero-point expansion."]}, "run_times": {"this_property": ["r²SCAN single point, 2 runs (48 atoms): 6 s (24 k-points) and 13 s (90 k-points) on 16 vCPUs (Intel Xeon).", "r²SCAN single point with band energies, 3 runs (48 atoms, 24 k-points): from 7 s (bands at 11 k-points) to 15 s (bands at 68 k-points) on 16 vCPUs (Intel Xeon), summing to 32 s.", "r²SCAN+SOC single point with band energies (48 atoms, 24 k-points, with a search for the band edges over many further k-points): 18 s on 16 vCPUs (Intel Xeon).", "Together these used 18 vCPU-minutes."]}}